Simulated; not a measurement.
{"formula": "AgIn3P2Se2", "space_group": "P-4m2", "property": "point defect", "of": {"defect": "Se vacancy"}, "method": {"name": "DD-RSH-CAM supercell at one k-point, with the atoms held where r²SCAN+rVV10 left them after a search in PBEsol, and corrected for its size", "program": "VASP 6.6.1, with our DFT code for the band gap and the permittivities, and pydefect 0.10.1 for the correction", "known_error": "Seven anion vacancies' levels were 0.2 eV from measured ones on average."}, "notes": ["Those differ slightly, which adds to the error of any difference between the runs, and can by itself fail a check.", "Only the nearest neighbours are listed, so longer bonds may be left out.", "The remaining notes are on the crystal's structure and ground state.", "r²SCAN+rVV10 puts Cu's and Ag's filled d levels too high, so such a compound's gap is typically 0.6 to 1.1 eV too narrow, and can close."], "caution": "Some of these results are doubtful; see the notes after them.", "structure": {"cell": {"a": 4.175, "c": 12.172}, "sites": [["Ag", "1a", 0, 0, 0], ["In", "1d", 0, 0, 0.5], ["In", "2f", 0.5, 0.5, 0.2597], ["P", "2g", 0, 0.5, 0.3795], ["Se", "2g", 0, 0.5, 0.8686]], "relaxed_in": "r²SCAN+rVV10", "starting_structure": "a calculated one, made by putting other elements into a structure from the Materials Project or the Crystallography Open Database and relaxing it with the learned potential PET-OMat"}, "values": {"host_band_gap_eV": 1.15, "stable_charges": [2, 0, -1], "transition_levels": [{"charges": "+2/0", "above_valence_band_eV": 0.46, "below_conduction_band_eV": 0.69}, {"charges": "0/-1", "above_valence_band_eV": 1.06, "below_conduction_band_eV": 0.09}]}, "ground_state": {"method": "r²SCAN+rVV10", "program": "our DFT code", "energy_above_hull_meV_per_atom": 12, "magnetic_order": "none"}, "notes_on_the_results": {"notes": ["Charges from +2 to −2 were calculated, in a supercell of 64 atoms whose images lie 11.8 Å apart. There, at one mean-value k-point, away from Γ, VASP relaxed 14 defect structures with PBEsol, and then, with r²SCAN+rVV10, the best at each charge that the defect held. A relaxation stops, often at its first step in the second functional, once it is predicted to gain under 4 meV more in the first or 8 meV in the second, and that gain is counted. One that runs out of steps may have up to 50 meV left. The size correction (after Kumagai and Oba) uses a static permittivity of 10.3 to 11.2 by axis, from our DFT code's perturbation theory with r²SCAN. That functional gives this crystal a direct gap of only 0.47 eV, so the permittivity is a rough one, from a coarse k-mesh that avoids the points of high symmetry.", "VASP then ran DD-RSH-CAM on five of the defect's structures and on the perfect cell, with the atoms held. Those are the states that were stable in r²SCAN or might become so, and the hybrid hasn't tested any other charge. The valence-band top is the perfect cell's highest level, moved by r²SCAN's step from its k-point to the true top, and the gap of 1.2 eV is DD-RSH-CAM's by our DFT code. DD-RSH-CAM's share of exact exchange falls from 100% at short range to 11% at long range, which is the inverse of the crystal's electronic permittivity, and is half way between at 0.4 Å.", "As the Fermi level rises through the gap, the defect's charge goes from +2 to 0, then −1. (+2/0) lies 0.46 eV above the valence-band top and 0.69 eV below the conduction-band bottom. It takes more than one electron at once (negative U), and there the charge +1 lies 0.30 eV higher. (0/−1) lies 1.06 eV above the valence-band top and 0.09 eV below the conduction-band bottom.", "Counting from the valence-band top, the study from r²SCAN+rVV10's energies, in HSE06's gap of 0.9 eV, has (+2/0) at 0.15 eV; (0/−2) at 0.79 eV. That puts (+2/0) 0.79 eV and (0/−2) 0.15 eV below HSE06's conduction-band bottom. Not all of that study's levels are settled.", "At a charge of +2, its 2 nearest In (at first 2.61 Å away) move about 0.5 Å outwards, and its 2 nearest Ag (at first 2.63 Å away) move about 0.65 Å outwards. At a charge of 0, its 2 nearest In (at first 2.61 Å away) move about 0.45 Å inwards, and its 2 nearest Ag (at first 2.63 Å away) move about 0.65 Å outwards. At a charge of −1, with one unpaired electron and 45% of the atoms' spin on two In, one Ag atom nearby moves 1.1 Å towards the site, and then has 3 Se at 2.69 to 3.11 Å, 1 Ag at 2.72 Å and 2 In at 2.98 to 3.04 Å, while one other Ag atom moves 1.1 Å towards the site.", "Not every starting structure settled in the search for a distortion that traps an electron at a charge of +2, so a lower state at a charge of +1 may have been missed.", "The level (0/−1) lies so near the conduction-band bottom that the charge −1 may not be stable."]}, "run_times": {"this_property": ["Our DFT code, r²SCAN DFPT permittivity and Born charges with their ground state (8 atoms, 243 k-points, further k-points of its own for the field's response): 40 s on 16 vCPUs (AMD EPYC).", "Our DFT code, RPA@r²SCAN dielectric matrix at one q-point with its ground state (8 atoms, 4 k-points, 885 empty bands, 150 eV screening cutoff): 20 s on 16 vCPUs (AMD EPYC).", "Our DFT code, DD-RSH-CAM single point (8 atoms, 147 k-points): 75 s on 16 vCPUs (AMD EPYC).", "Our DFT code, r²SCAN single point, 2 runs (8 atoms): 8 s (50 k-points) and 14 s (243 k-points) on 4 vCPUs (AMD EPYC).", "Our DFT code, r²SCAN single point with band energies, 2 runs (8 atoms, 128 k-points): 12 s (bands at 3 k-points) and 20 s (bands at 78 k-points) on 4 vCPUs (AMD EPYC).", "Our DFT code, HSE06 single point, 2 runs (8 atoms, 147 k-points): 49 to 68 s each on 16 vCPUs (AMD EPYC).", "Our DFT code, r²SCAN single point with band energies (8 atoms, 147 k-points, bands at 4 k-points): 12 s on 4 vCPUs (AMD EPYC).", "Our DFT code, r²SCAN DFPT permittivity and Born charges with their ground state (8 atoms, 36 k-points): 3.8 min on 4 vCPUs (AMD EPYC).", "Our DFT code, r²SCAN DFPT Γ-point phonons with their ground state (8 atoms, 36 k-points): 12 min on 4 vCPUs (AMD EPYC).", "pydefect, finite-size charge corrections, 18 runs: 2 to 3 s each on 4 vCPUs (AMD EPYC), summing to 43 s.", "Its runs, timed or not, include those on the perfect crystal, and the semilocal search for the defect's structures."]}}